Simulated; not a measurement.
{"formula": "SrRh4Sb2", "space_group": "P4_2/mnm", "property": "orbital make-up of the electronic states", "method": {"name": "r²SCAN, with Löwdin's projections of the states", "program": "our DFT code", "known_error": "In our tests on 61 crystals, our DFT code and VASP agreed within 0.05 eV on a centre and 1 point on a share nine times in ten, but another choice of orbitals often changes a share by 10 to 60% of itself, and typically moves a centre by 0.1 eV, or by 0.3 for an early metal's d and 0.7 for a metal's p."}, "notes": ["Our DFT code projects the states on free atoms' orbitals, made orthogonal by Löwdin's method, and our own script averages over energy, so counts and shares are approximate.", "A shell's centre is the mean energy of the middle 80% of its filled states, over all its element's atoms, and its marks are the means around their 10% and 90% points. Its count includes its share of the bonds, so a formally empty shell has one too.", "Energies are from the Fermi level, and states are counted down to −12 eV, or −17 for Sb 5s and Sb 5p. A shell may have gaps between its marks, so its centre is a mean and needn't be a level. Weight in a distant band can pull a mark far out, and the centre too.", "Densities of states are of both spins, and are converged to about 5%, except beside narrow peaks and in dips. Those at the Fermi level are averaged over about 0.1 eV, so beside a steep edge they take in its tail.", "The rest of the states lies in shells that aren't named, such as most elements' outer s, or in no orbital, as between the atoms. Most metals' empty p shells aren't projected on, so their neighbours' counts and shares take in part of that weight.", "The empty d shell of Sr is projected on for the shares, and not for the counts.", "The d shell of Sr is wide enough to take in part of the neighbours' states, so its weight at the Fermi level can be too high.", "These states are calculated without spin–orbit coupling, which would split Sb 5p."], "structure": {"cell": {"a": 8.116, "c": 4.033}, "sites": [["Sr", "2a", 0, 0, 0], ["Rh", "8i", 0.1519, 0.5765, 0], ["Sb", "4f", 0.2724, 0.2724, 0]], "relaxed_in": "r²SCAN", "starting_structure": "a calculated one from the Alexandria database"}, "values": {"filled_shells": {"Rh 4d": {"electrons_per_atom": 8.4, "centre_eV": -2.54, "lower_mark_eV": -4.7, "upper_mark_eV": -0.8}, "Sb 5s": {"electrons_per_atom": 1.5, "centre_eV": -10.49, "lower_mark_eV": -11.0, "upper_mark_eV": -6.5}, "Sb 5p": {"electrons_per_atom": 3.4, "centre_eV": -4.07, "lower_mark_eV": -5.7, "upper_mark_eV": -1.4}}, "states_at_the_fermi_level_per_eV_per_atom": 0.65, "mean_states_per_eV_per_atom_in_ranges_from_the_fermi_level": {"−1.5 to 0 eV": 0.96, "−0.3 to 0 eV": 0.65, "0 to 0.3 eV": 0.77, "0 to 1.5 eV": 0.6}, "shares_at_the_fermi_level_percent": {"Rh 4d": 77, "Sb 5p": 11, "Sr 4d": 5, "Sb 5s": 2, "the rest": 5}, "states_at_the_fermi_level_per_eV_per_atom_of_its_element": {"Sr 4d": 0.24, "Rh 4d": 0.88, "Sb 5s": 0.048, "Sb 5p": 0.24}}, "ground_state": {"method": "r²SCAN", "program": "our DFT code", "energy_above_hull_meV_per_atom": 26, "magnetic_order": "none"}, "notes_on_the_results": {"notes": ["Within 1.5 eV of the Fermi level the density of states, per eV and atom and averaged over about 0.1 eV, is highest (1.39) at −1.15 eV. Within 1.5 eV of the Fermi level it is lowest (0.44) at the upper end of that range."]}, "run_times": {"this_property": ["Our DFT code, r²SCAN single point with density of states, 2 runs (14 atoms, 225 k-points, 1,024-point k-mesh for the density of states): 29 to 35 s each on 16 vCPUs (AMD EPYC).", "Of these, the runs added for the analysis of the shells (methods run: r²SCAN) used 9.3 vCPU-minutes.", "Of these, the runs added for the analysis of the Fermi level (methods run: r²SCAN) used 7.7 vCPU-minutes.", "A calculation may also rest on runs that weren't added for it."]}}